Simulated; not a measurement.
{"formula": "GdVO4", "space_group": "I4_1/amd", "property": "core-level binding energy in X-ray photoemission", "of": {"line": "O 1s"}, "method": {"name": "HSE06 without the valence electrons' spin–orbit coupling, with a core electron taken out of one atom in a supercell of 48 atoms, and the valence electrons relaxed (ΔSCF)", "program": "dft", "known_error": "In our tests without moments, this calculation in HSE06 missed 25 measured lines of B to Ti by 0.45 eV on average, mostly on the low side."}, "notes": ["The spins were started in the crystal's antiferromagnetic order.", "Counted from the valence band's top, an energy tells as much of that top as of the atom's charge, and a spectrum that is counted from the Fermi level would lie higher.", "The energies are the calculation's own, with no measured line to set their scale. In the supercell, the DFT code's search for a lower state of the electrons was off. Satellites, vibrations and surfaces are left out.", "The remaining notes are on the crystal's structure and ground state.", "In a wide-gap oxide of Ti, V, Nb, Ta, Mo or W, the gap in r²SCAN is typically 0 to 15% below the measured edge of absorption, by our tests.", "r²SCAN can choose the wrong magnetic order, or give one to a crystal that really has none."], "values": {"binding_energy_from_the_valence_band_top_eV": 526.33, "counted_from": "the valence band's top"}, "structure": {"origin_choice": 2, "cell": {"a": 7.215, "c": 6.34}, "sites": [["Gd", "4a", 0, 0.75, 0.125], ["V", "4b", 0, 0.25, 0.375], ["O", "16h", 0, 0.0677, 0.2032]], "relaxed_in": "r²SCAN", "starting_structure": "a measured one from the Crystallography Open Database"}, "ground_state": {"method": "r²SCAN", "program": "dft", "energy_above_hull_meV_per_atom": 0, "magnetic_order": "antiferromagnetic"}, "notes_on_the_results": {"notes": ["The same calculation in plain r²SCAN gives 527.72 eV. Part of that difference is the core's own, and alike in all of the element's crystals.", "The hole leaves the supercell charged. The DFT code adds 0.54 eV for its periodic images, with the electrons' permittivity of 4.1 to 5.1 that it gives in PBEsol+U."]}, "run_times": {"this_property": ["HSE06 single point (12 atoms, 32 k-points, spin-polarised): 56 s on 16 vCPUs (AMD EPYC).", "PBEsol+U DFPT permittivity and Born charges with their ground state (12 atoms, 4×4×4 k-mesh, spin-polarised): 29 s on 16 vCPUs (AMD EPYC).", "pydefect, image-charge correction: 2 s on 4 vCPUs (AMD EPYC).", "HSE06 ΔSCF core-level binding energy from a ground state and a core-hole run (48 atoms, 2×2×2 k-mesh, spin-polarised): 18 min on 16 vCPUs (AMD EPYC).", "r²SCAN single point (12 atoms, 32 k-points, spin-polarised): 24 s on 4 vCPUs (Intel Xeon).", "r²SCAN ΔSCF core-level binding energy from a ground state and a core-hole run (48 atoms, 2×2×2 k-mesh, spin-polarised): 44 s on 16 vCPUs (AMD EPYC).", "Together these used 5.3 vCPU-hours."]}}